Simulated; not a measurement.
{"material": "amorphous Zr₀.₇Al₀.₃O₁.₃₅N₀.₃₄ on GaN", "family": "amorphous insulators on GaN and silicon carbide", "design": {"channel": "GaN", "host": "Zr", "guest": "Al", "share": 0.3, "nitrogen": 0.2}, "what": "one cell of amorphous Zr₀.₇Al₀.₃O₁.₃₅N₀.₃₄", "formula": "Al12Zr28N14O53", "method": "Quenched from the melt with the learned potential PET-MAD, which also gave the vibrations, and relaxed with its cell in r²SCAN (our DFT code). The gap with vibrations is from one snapshot, so its difference from the gap at rest is noisy. A gap is at Γ. It passes over one filled level for every 20 anions, and up to as many empty ones that are spread over fewer than ten atoms. The optical permittivity is from r²SCAN in VASP.", "check_against_measurements": {"summary": "Barriers for holes were compared with 18 photoemission values from three groups, mostly of simple oxides on GaN. A change of insulator within one group's values was 0.63 eV off, against 1.03 eV for predicting no change, but among the metal oxides alone it was hardly better than predicting no change. Barriers for electrons failed the same check (1.6 eV off, no better than no change), and oxynitrides, the interface's own dipole and the other properties are unchecked.", "properties": {"barrier for holes": {"bar": "missed, with an error in a change of 0.63 eV, where 0.5 was allowed and predicting no change gives 1.03", "least_change_taken_as_resolved": "0.65 eV"}}, "failed": {"barrier for electrons": "an error in a change of 1.63 eV, against a bar of 0.50 and 1.60 for predicting no change"}}, "known_limit": "Against 12 measured cases on GaN and SiC, ten of this method's conduction edges were within about 0.8 eV, as often high as low. MgO's was about 3 eV too low, and that of an oxide of Al and Ti 1.5 eV too high. So a change in the barrier for electrons between insulators was no better than predicting none.", "caveats": ["By our own rule, a cell is partly crystallised if its cations' strongest Bragg peak is over half a perfect crystal's. Glassy ones have 0.15 to 0.4 of it, and some lie between.", "The hybrid's gaps of these glasses can miss those of real films by about 2 eV either way. Silica's is 9.9 eV against a measured 8.9 (Afanas'ev and Stesmans, 2000), and MgO's barriers on GaN are 2.3 eV for holes and 0.1 for electrons, against a measured 1.2 and 2.8 (Supardan and colleagues, 2019)."], "quench_ps": 14.1, "partly_crystallised": false, "density_g_cm3": 4.727, "optical_permittivity_zz": 4.52, "gap_ev": {"r2scan": 3.343, "hse06": 4.222, "dielectric_dependent_pbe0": 4.736, "dielectric_dependent_pbe0_with_vibrations": 4.544}, "cations": {"Al": {"anions_around": 4.083, "median_bond_angstrom": 1.795}, "Zr": {"anions_around": 6.429, "median_bond_angstrom": 2.155}}, "largest_force_left_ev_angstrom": 0.042, "structure_from_learned_potential": {"lattice_angstrom": [[11.154, 0.0, 0.0], [0.0, 11.154, 0.0], [0.0, 0.0, 11.154]], "sites_fractional": [["O", 0.8047, 0.3178, 0.9453], ["O", 0.1535, 0.2087, 0.2981], ["O", 0.411, 0.424, 0.5297], ["O", 0.0288, 0.4134, 0.8889], ["N", 0.7324, 0.1467, 0.1013], ["O", 0.7025, 0.2899, 0.2936], ["Al", 0.9401, 0.8524, 0.9824], ["Zr", 0.1264, 0.5729, 0.2513], ["Zr", 0.3466, 0.8616, 0.2335], ["Al", 0.3793, 0.5316, 0.9332], ["Al", 0.0982, 0.2681, 0.158], ["Al", 0.8853, 0.0895, 0.108], ["Zr", 0.5096, 0.2671, 0.5141], ["N", 0.2256, 0.5447, 0.89], ["O", 0.8751, 0.6274, 0.8976], ["O", 0.8709, 0.1594, 0.4517], ["Zr", 0.7096, 0.4723, 0.3464], ["O", 0.2749, 0.2021, 0.5395], ["O", 0.962, 0.0138, 0.9889], ["Zr", 0.8101, 0.6108, 0.0828], ["O", 0.381, 0.3974, 0.8421], ["O", 0.4327, 0.0315, 0.1878], ["Zr", 0.2852, 0.102, 0.3797], ["Al", 0.6982, 0.2038, 0.954], ["O", 0.9091, 0.9851, 0.2207], ["O", 0.6864, 0.6691, 0.7409], ["N", 0.479, 0.986, 0.8837], ["O", 0.5424, 0.1002, 0.4196], ["N", 0.5168, 0.2017, 0.6833], ["Zr", 0.0787, 0.8366, 0.7327], ["Zr", 0.1115, 0.1556, 0.6395], ["Zr", 0.6068, 0.1357, 0.2459], ["O", 0.7231, 0.0889, 0.85], ["Zr", 0.3741, 0.3795, 0.1879], ["O", 0.5394, 0.4904, 0.2816], ["N", 0.3513, 0.927, 0.4193], ["N", 0.4832, 0.7524, 0.3174], ["O", 0.9348, 0.9088, 0.4151], ["Zr", 0.3631, 0.8567, 0.9159], ["O", 0.6247, 0.5846, 0.4797], ["O", 0.3192, 0.2651, 0.0344], ["N", 0.6775, 0.3489, 0.5272], ["Zr", 0.4459, 0.5915, 0.4307], ["Zr", 0.2624, 0.6162, 0.7144], ["O", 0.5029, 0.2447, 0.1528], ["O", 0.1797, 0.9721, 0.2658], ["Zr", 0.5804, 0.0382, 0.7343], ["O", 0.091, 0.0227, 0.7999], ["Al", 0.5096, 0.3214, 0.7973], ["O", 0.0774, 0.7915, 0.9358], ["O", 0.7278, 0.6616, 0.247], ["Al", 0.902, 0.346, 0.825], ["O", 0.4429, 0.6515, 0.8485], ["O", 0.8504, 0.4388, 0.7046], ["Zr", 0.345, 0.8482, 0.5911], ["N", 0.3857, 0.6794, 0.5795], ["O", 0.0785, 0.4637, 0.3845], ["O", 0.1516, 0.7968, 0.5585], ["O", 0.374, 0.272, 0.3538], ["N", 0.6465, 0.6232, 0.0076], ["O", 0.7252, 0.8314, 0.4571], ["Zr", 0.873, 0.3028, 0.5576], ["N", 0.4117, 0.523, 0.0878], ["O", 0.5482, 0.2354, 0.9251], ["O", 0.0615, 0.3001, 0.5398], ["O", 0.1248, 0.0477, 0.476], ["O", 0.8075, 0.453, 0.1809], ["Zr", 0.4233, 0.1214, 0.0227], ["Zr", 0.5312, 0.6448, 0.1529], ["Zr", 0.809, 0.8381, 0.2858], ["Zr", 0.113, 0.8444, 0.3896], ["N", 0.265, 0.8151, 0.7617], ["O", 0.2013, 0.2373, 0.7701], ["Al", 0.8043, 0.2961, 0.1635], ["Zr", 0.2032, 0.3431, 0.9065], ["O", 0.2625, 0.9984, 0.9942], ["Al", 0.8461, 0.8834, 0.555], ["O", 0.8933, 0.7363, 0.6232], ["Al", 0.1208, 0.0585, 0.9516], ["O", 0.5979, 0.4572, 0.7789], ["O", 0.8568, 0.492, 0.4813], ["O", 0.8566, 0.7944, 0.1004], ["Al", 0.5969, 0.6059, 0.8541], ["Zr", 0.0581, 0.5989, 0.9266], ["O", 0.414, 0.7829, 0.078], ["Zr", 0.5585, 0.9031, 0.42], ["O", 0.1082, 0.2041, 0.0085], ["N", 0.929, 0.2128, 0.7189], ["O", 0.8778, 0.8546, 0.8346], ["O", 0.2999, 0.5044, 0.3311], ["O", 0.5153, 0.9194, 0.6068], ["O", 0.9731, 0.9593, 0.6333], ["O", 0.6649, 0.9503, 0.269], ["Zr", 0.6969, 0.5049, 0.6269], ["O", 0.7506, 0.9797, 0.651], ["O", 0.1761, 0.4061, 0.1488], ["O", 0.1824, 0.5171, 0.5808], ["Zr", 0.8789, 0.0422, 0.7707], ["Zr", 0.0105, 0.5907, 0.5169], ["Al", 0.8316, 0.7149, 0.7714], ["N", 0.9468, 0.2204, 0.1905], ["N", 0.0104, 0.6872, 0.3673], ["O", 0.0748, 0.6504, 0.7358], ["Zr", 0.9932, 0.0986, 0.344], ["O", 0.0139, 0.5923, 0.1033], ["O", 0.2157, 0.7361, 0.2655], ["Zr", 0.2307, 0.3768, 0.4641]]}, "structure_after_r2scan": {"lattice_angstrom": [[11.305, -0.091, -0.059], [-0.091, 10.864, -0.17], [-0.059, -0.17, 11.221]], "sites_fractional": [["O", 0.7987, 0.3328, 0.9269], ["O", 0.1617, 0.2207, 0.3019], ["O", 0.4069, 0.4239, 0.5297], ["O", 0.0313, 0.4135, 0.8886], ["N", 0.7402, 0.1572, 0.1068], ["O", 0.7051, 0.3024, 0.3064], ["Al", 0.9413, 0.8506, 0.9815], ["Zr", 0.1222, 0.5712, 0.2463], ["Zr", 0.3474, 0.8587, 0.2351], ["Al", 0.3804, 0.5348, 0.9293], ["Al", 0.1018, 0.2699, 0.162], ["Al", 0.8898, 0.0931, 0.114], ["Zr", 0.5017, 0.2619, 0.5247], ["N", 0.2286, 0.5507, 0.8848], ["O", 0.8797, 0.628, 0.8969], ["O", 0.8422, 0.1466, 0.4434], ["Zr", 0.7102, 0.4945, 0.3381], ["O", 0.2663, 0.2054, 0.5394], ["O", 0.9612, 0.0157, 0.9921], ["Zr", 0.8118, 0.609, 0.0744], ["O", 0.3794, 0.3908, 0.848], ["O", 0.4409, 0.0284, 0.189], ["Zr", 0.2859, 0.0997, 0.3785], ["Al", 0.7034, 0.2134, 0.9593], ["O", 0.9162, 0.9903, 0.2255], ["O", 0.69, 0.6727, 0.7451], ["N", 0.4838, 0.9766, 0.8861], ["O", 0.5508, 0.1012, 0.4222], ["N", 0.5055, 0.1914, 0.6903], ["Zr", 0.0784, 0.8393, 0.7296], ["Zr", 0.1015, 0.1514, 0.6371], ["Zr", 0.6101, 0.1384, 0.2512], ["O", 0.7269, 0.0888, 0.8575], ["Zr", 0.38, 0.3787, 0.1864], ["O", 0.5371, 0.4926, 0.2772], ["N", 0.3568, 0.9288, 0.4225], ["N", 0.4851, 0.7511, 0.3176], ["O", 0.9362, 0.9126, 0.4176], ["Zr", 0.3645, 0.8472, 0.9135], ["O", 0.6208, 0.5812, 0.4824], ["O", 0.3227, 0.26, 0.0367], ["N", 0.6703, 0.3331, 0.5549], ["Zr", 0.4431, 0.5867, 0.4305], ["Zr", 0.2529, 0.6124, 0.7064], ["O", 0.5108, 0.2464, 0.1542], ["O", 0.1926, 0.9694, 0.2611], ["Zr", 0.5839, 0.034, 0.742], ["O", 0.09, 0.0253, 0.8046], ["Al", 0.5083, 0.3179, 0.8045], ["O", 0.0816, 0.7993, 0.9392], ["O", 0.7276, 0.6637, 0.2444], ["Al", 0.9014, 0.3578, 0.8169], ["O", 0.4465, 0.6581, 0.8505], ["O", 0.8549, 0.4536, 0.697], ["Zr", 0.3465, 0.8517, 0.5921], ["N", 0.3763, 0.6767, 0.576], ["O", 0.0746, 0.4592, 0.3768], ["O", 0.149, 0.7962, 0.5545], ["O", 0.3809, 0.2649, 0.3551], ["N", 0.6482, 0.6266, 0.0078], ["O", 0.7295, 0.8339, 0.4543], ["Zr", 0.8538, 0.2925, 0.5543], ["N", 0.4138, 0.5198, 0.083], ["O", 0.5526, 0.2331, 0.929], ["O", 0.0391, 0.267, 0.508], ["O", 0.1258, 0.04, 0.4683], ["O", 0.8103, 0.457, 0.1791], ["Zr", 0.4288, 0.1174, 0.0257], ["Zr", 0.5321, 0.6468, 0.1499], ["Zr", 0.8132, 0.8447, 0.2854], ["Zr", 0.1119, 0.8473, 0.3882], ["N", 0.2617, 0.8157, 0.7571], ["O", 0.1885, 0.2439, 0.7664], ["Al", 0.8097, 0.2981, 0.1863], ["Zr", 0.2031, 0.3417, 0.9112], ["O", 0.2679, 0.9963, 0.9917], ["Al", 0.849, 0.8867, 0.5546], ["O", 0.895, 0.7364, 0.6185], ["Al", 0.1236, 0.0501, 0.9575], ["O", 0.592, 0.459, 0.7801], ["O", 0.8471, 0.4835, 0.472], ["O", 0.8573, 0.7959, 0.0982], ["Al", 0.5983, 0.6118, 0.8547], ["Zr", 0.063, 0.6018, 0.9261], ["O", 0.4113, 0.7789, 0.0793], ["Zr", 0.5639, 0.9034, 0.4217], ["O", 0.1108, 0.2007, 0.0146], ["N", 0.9271, 0.2177, 0.714], ["O", 0.8886, 0.8528, 0.8301], ["O", 0.2983, 0.4983, 0.3301], ["O", 0.5204, 0.9139, 0.6078], ["O", 0.9769, 0.9703, 0.6334], ["O", 0.6682, 0.9521, 0.2684], ["Zr", 0.692, 0.5026, 0.6301], ["O", 0.7566, 0.9778, 0.6577], ["O", 0.1776, 0.4098, 0.1396], ["O", 0.1675, 0.5049, 0.5779], ["Zr", 0.8804, 0.0459, 0.7789], ["Zr", 0.0024, 0.5856, 0.5067], ["Al", 0.8388, 0.7086, 0.7662], ["N", 0.9526, 0.2275, 0.203], ["N", 0.0034, 0.6864, 0.3615], ["O", 0.071, 0.6496, 0.7369], ["Zr", 0.989, 0.1148, 0.36], ["O", 0.0151, 0.5958, 0.0999], ["O", 0.2152, 0.7317, 0.2689], ["Zr", 0.2245, 0.3702, 0.4527]]}, "run_times": ["r²SCAN and HSE06 on the channel's crystal in our DFT code (4 atoms): 11 s on 16 vCPUs (Intel Xeon).", "melt, quench and vibrations of the glass with PET-MAD, 6 runs (107 atoms): 2,417 to 2,640 s each on 4 vCPUs (AMD EPYC).", "r²SCAN relaxation of the glass in our DFT code, 6 runs (107 atoms): 113 to 660 s each on 16 vCPUs (AMD EPYC, Intel Xeon).", "levels of the glass in our DFT code, once with HSE06 and twice with dielectric-dependent PBE0, 6 runs (107 atoms): 195 to 396 s each on 16 vCPUs (AMD EPYC).", "melt and quench of the insulator on the channel with PET-MAD, 10 runs (291 atoms): 698 to 1,657 s each on 16 vCPUs (AMD EPYC, Intel Xeon).", "r²SCAN relaxation of the stack in our DFT code, 10 runs (381 atoms): 311 to 2,048 s each on 16 vCPUs (AMD EPYC, Intel Xeon)."]}